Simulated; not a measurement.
{"formula": "Cr5Ge3", "space_group": "I4/mcm", "property": "a calculation that gave no result", "of": "relaxed structure and ground state", "method": {"name": "LAK", "program": "VASP 6.6.1", "in_general": "The crystal is relaxed with density functional theory in VASP, a plane-wave PAW code, using LAK, a meta-GGA functional, with spin. DFT starts from a learned potential's guess (PET-MAD or PET-OMat) where that lies near the starting structure, and from the starting structure too where the guess goes far. A few collinear magnetic orders are tried wherever a moment survives, and the relaxation keeps the starting symmetry unless such an order lowers it. All this is at 0 K, for perfectly ordered crystals, without zero-point energy, spin–orbit coupling, a Hubbard U or long-range dispersion forces. VASP gives the energies, forces and stresses, and our own optimiser moves the atoms and the cell, with the stress corrected for the finite cutoff."}, "notes": ["Its times may leave out other runs that it had begun."], "structure": {"relaxed_in": null, "starting_structure": "a calculated one from the Materials Project", "before_relaxation": {"space_group": "I4/mcm", "cell": {"a": 9.321, "c": 4.717}, "sites": [["Cr", "4b", 0, 0.5, 0.25], ["Cr", "16k", 0.0782, 0.2351, 0], ["Ge", "4a", 0, 0, 0.25], ["Ge", "8h", 0.1666, 0.6666, 0]]}}, "notes_on_the_results": {"notes": ["It was stopped before it finished."]}, "run_times": {"this_calculation": ["VASP, LAK single point (16 atoms, 24 k-points, spin-polarised, light settings): 9.2 min on 4 vCPUs (AMD EPYC).", "The learned potential PET-OMat, finite-difference Hessian to precondition DFT's relaxation (16 atoms): 9 s on 4 vCPUs (AMD EPYC).", "VASP, LAK relaxation, unfinished (16 atoms, 160 k-points, spin-polarised): 6.0 h on 16 vCPUs (AMD EPYC).", "Together these used 97 vCPU-hours."]}}